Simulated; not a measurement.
{"formula": "LaCuOTe", "space_group": "P4/nmm", "property": "an insulator's gap by GW with its levels iterated, and r²SCAN's screening held", "method": {"name": "evGW₀, starting from the crystal as relaxed in r²SCAN", "program": "VASP 6.6.1; our DFT code", "as_run": ["evGW₀, by VASP on top of our DFT code's G₀W₀, on the structure that r²SCAN relaxed in our DFT code, without spin–orbit coupling or phonons. The levels in G are iterated, while the orbitals and the screening stay r²SCAN's."], "by_quantity": ["band gap, least direct gap: evGW₀"], "in_general": "The quasiparticle levels are put back into the Green's function until they reproduce themselves, while the orbitals and the screening stay r²SCAN's. That suits s and p semiconductors, and fails where r²SCAN's bands are poor. Spin–orbit coupling and phonons are left out. On nine simple solids it missed measured gaps, with phonons' effect removed, by 0.1 eV on average and 0.4 at worst. Our DFT code calculates the first step and VASP the further cycles. Our own scripts extrapolate the first step in plane waves and k-points, add the cycles' change, and interpolate onto denser bands."}, "notes": ["evGW₀, by VASP on top of our DFT code's G₀W₀, on the structure that r²SCAN relaxed in our DFT code, without spin–orbit coupling or phonons. The levels in G are iterated, while the orbitals and the screening stay r²SCAN's."], "structure": {"origin_choice": 2, "cell": {"a": 4.178, "c": 9.376}, "sites": [["La", "2c", 0.25, 0.25, 0.3737], ["Cu", "2a", 0.75, 0.25, 0], ["O", "2b", 0.75, 0.25, 0.5], ["Te", "2c", 0.25, 0.25, 0.8266]], "relaxed_in": "r²SCAN", "starting_structure": "a calculated one from the Materials Project"}, "values": {"band_gap_by_evGW₀_in_eV": 2.76, "least_direct_gap_by_evGW₀_in_eV": 2.91}, "notes_on_the_results": {"notes": ["Band gap by evGW₀: 2.76 eV, indirect, from Γ to a point near k = (0.4, 0.4, 0). The least direct gap is 2.91 eV, at Γ. In r²SCAN the conduction-band bottom lies elsewhere, at Γ. Here k is in the reciprocal axes of the conventional cell.", "Between the two edge states r²SCAN gives a gap of 1.92 eV, one step of GW from it gives 2.43 and evGW₀ gives 2.76.", "One step keeps only the share Z of the correction, 0.75 at the top and 0.79 at the bottom, and iterating the levels restores part of the rest.", "Convergence: the first step is our DFT code's, extrapolated in its k-mesh and basis, with a remainder that is fitted to higher cutoffs in small cells. What the cycles add to it is VASP's, on 16 k-points with the screening cut off at 100 eV. The numerical error is about ±0.14 eV, its largest part from the first step's extrapolations."], "on_the_method": {"caveats": ["The numerical error is about ±0.14 eV, its largest part from the first step's extrapolations."], "uncertainty_of_the_calculation": {"band gap": "0.14 eV"}}}, "run_times": {"this_calculation": ["Our DFT code, G₀W₀@r²SCAN quasiparticle energies with their ground state, 5 runs (8 atoms): from 7 s (4 k-points, 424 bands, 100 eV screening cutoff) to 56 s (4 k-points, 1,610 bands, 260 eV screening cutoff) on 4 vCPUs (AMD EPYC), summing to 2.3 min.", "Our DFT code, G₀W₀@r²SCAN quasiparticle energies with their ground state (8 atoms, 75 k-points, 424 bands, 100 eV screening cutoff): 28 s on 16 vCPUs (AMD EPYC).", "Our DFT code, G₀W₀@r²SCAN quasiparticle energies with their ground state, 2 runs (8 atoms, 424 bands, 100 eV screening cutoff): 84 s (196 k-points) and 4.2 min (432 k-points) on 60 vCPUs (AMD EPYC).", "Our DFT code, r²SCAN single point with band energies, 3 runs (8 atoms, 64 k-points): from 5 s (bands at 16 k-points) to 6 s (bands at 52 k-points) on 4 vCPUs (AMD EPYC), summing to 16 s.", "Our DFT code, r²SCAN+SOC single point with band energies (8 atoms, 64 k-points, with a search for the band edges over many further k-points): 13 s on 16 vCPUs (Intel Xeon)."]}}